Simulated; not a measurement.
{"formula": "CdNiPuO6", "space_group": "C2/c", "property": "electric field gradients and quadrupole couplings", "method": {"name": "r²SCAN+U (U = 2.4 eV on Ni and 1 eV on Pu)", "program": "our DFT code", "known_error": "In our tests on 74 crystals, none a known magnet or with a U, 83 quadrupole couplings lay typically 10% from the measured ones, but small ones can be far off, and in four salts with nearly degenerate d orbitals Fe's Mössbauer splittings were mostly 1.6 to 3 times too large."}, "notes": ["The gradients are for atoms at rest. Vzz is the tensor's principal value of largest size. A coupling is the size of eQVzz/h, for the isotope's tabulated quadrupole moment Q (Stone, IAEA, INDC(NDS)-0833, 2021). A site's number counts its element's sites in the structure's order.", "Spin–orbit coupling is left out, which can move the gradients at and beside Pu. In our tests it moved some heavy elements' by next to nothing, and Bi's in Bi₂Se₃ by over half.", "The gradient at Ni is less sure than the known error says. In our repeats of gradients over 0.3 × 10²¹ V/m² that passed our other checks, our DFT code's and VASP's sizes differed by over a quarter at 17 of 48 sites of Ni and 12 of 44 of Ir, against 4% of all others.", "The gradients are those of the magnetic state, whose order, uneven filling of the orbitals or slight distortion can give a site a gradient or an asymmetry that the structure's symmetry forbids. Where it makes a site's atoms differ, the largest is given. An NQR line leaves out the hyperfine field of that order, which would split it.", "The remaining notes are on the crystal's structure and ground state.", "In our tests on oxides, the gap in r²SCAN with a U missed measured ones by 0.5 eV on average, and was about as often too wide as too narrow.", "r²SCAN+U can choose the wrong magnetic order, or give one to a crystal that really has none."], "caution": "The crystal's structure or ground state is in some doubt; see the notes after the results.", "values": {"sites": {"Cd": {"Vzz_1e21_V_per_m2": 5.11, "asymmetry": 0.8}, "Ni": {"Vzz_1e21_V_per_m2": -4.0, "asymmetry": 0.08, "isotope": "61Ni", "quadrupole_coupling_size_MHz": 15.7, "highest_NQR_line_MHz": 7.83}, "Pu": {"Vzz_1e21_V_per_m2": null}, "O1": {"Vzz_1e21_V_per_m2": -7.96, "asymmetry": 0.71, "Vzz_axis": "at 87° to its shortest bond (to Ni)", "isotope": "17O", "quadrupole_coupling_size_MHz": 4.93, "highest_NQR_line_MHz": 1.37}, "O2": {"Vzz_1e21_V_per_m2": -5.63, "asymmetry": 0.58, "Vzz_axis": "at 89° to its shortest bond (to Pu)", "isotope": "17O", "quadrupole_coupling_size_MHz": 3.49, "highest_NQR_line_MHz": 0.989}, "O3": {"Vzz_1e21_V_per_m2": -8.63, "asymmetry": 0.57, "Vzz_axis": "at 88° to its shortest bond (to Ni)", "isotope": "17O", "quadrupole_coupling_size_MHz": 5.34, "highest_NQR_line_MHz": 1.52}}}, "structure": {"cell": {"a": 5.314, "b": 8.714, "c": 9.748, "beta": 91.53}, "sites": [["Cd", "4a", 0, 0, 0], ["Ni", "4e", 0, 0.3237, 0.25], ["Pu", "4e", 0, 0.6611, 0.25], ["O", "8f", 0.1339, 0.4862, 0.3616], ["O", "8f", 0.1664, 0.1847, 0.8638], ["O", "8f", 0.1666, 0.1736, 0.3566]], "relaxed_in": "r²SCAN+U (U = 2.4 eV on Ni and 1 eV on Pu)", "starting_structure": "a calculated one from the Alexandria database"}, "ground_state": {"method": "r²SCAN+U", "program": "our DFT code", "energy_above_hull_meV_per_atom": 146, "magnetic_order": "antiferromagnetic"}, "notes_on_the_results": {"notes": ["In 10²¹ V/m², Vzz comes out as −34.9 (asymmetry 0.50) at Pu. That isn't given as a value, since the f shell may be partly filled, and this calculation can't be relied on for which of its orbitals are filled.", "By Löwdin's projections, O1's p orbital along the axis of Vzz holds 1.69 electrons, and the two across it 1.53 each on average; O2's p orbital along the axis of Vzz holds 1.65 electrons, and the two across it 1.55 each on average; O3's p orbital along the axis of Vzz holds 1.73 electrons, and the two across it 1.56 each on average. These counts move charge from anions to cations, so they compare only between sites with like neighbours, and to about 0.03 electron. In our tests an imbalance of under 0.2 electron followed the gradient poorly.", "The remaining notes are on the crystal's structure and ground state.", "The crystal's relaxation began in space group P-31c with 18 atoms in the primitive cell, and didn't keep that symmetry.", "The ground state's moments on plutonium are the spins alone, without the orbital moments that spin–orbit coupling brings. The real moments on plutonium, and their order, may be quite different, or they may vanish.", "The electrons with a U may settle in several states, and this is the lowest that a search found in this cell."]}, "run_times": {"this_property": ["Our DFT code, r²SCAN+U single point with electric field gradients (36 atoms, 128 k-points, spin-polarised): 40 s on 16 vCPUs (AMD EPYC).", "Our DFT code, r²SCAN+U single point (36 atoms, 128 k-points, spin-polarised): 2.8 min on 16 vCPUs (Intel Xeon).", "Together these used 55 vCPU-minutes."]}}